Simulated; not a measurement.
{"formula": "VP2O4Cl7", "space_group": "P-1", "property": "electric field gradients and quadrupole couplings", "method": {"name": "r²SCAN+rVV10", "program": "dft", "known_error": "In our tests on 74 crystals, 83 quadrupole couplings of various elements lay typically 10% from the measured ones, and within 25% four times in five, though small ones can be far off."}, "notes": ["The gradients are for atoms at rest. Vzz is the tensor's principal value of largest size. A coupling is the size of eQVzz/h, for the isotope's tabulated quadrupole moment Q (Stone, IAEA, INDC(NDS)-0833, 2021). A site's number counts its element's sites in the structure's order.", "The remaining notes are on the crystal's structure and ground state.", "In a crystal of molecules, the gap in r²SCAN+rVV10 was typically 35 to 45% narrower than by G₀W₀ in our tests."], "caution": "Some of these results are doubtful; see the notes after them.", "structure": {"cell": {"a": 7.955, "b": 8.156, "c": 10.137, "alpha": 94.76, "beta": 103.22, "gamma": 106.36}, "sites": [["V", "2i", 0.1046, 0.1596, 0.3094], ["P", "2i", 0.1747, 0.8542, 0.4925], ["P", "2i", 0.2881, 0.2483, 0.82], ["O", "2i", 0.0134, 0.7884, 0.5481], ["O", "2i", 0.145, 0.0991, 0.7316], ["O", "2i", 0.2033, 0.0248, 0.4419], ["O", "2i", 0.2724, 0.326, 0.3524], ["Cl", "2i", 0.0884, 0.7474, 0.8374], ["Cl", "2i", 0.1568, 0.6693, 0.344], ["Cl", "2i", 0.1809, 0.0194, 0.1478], ["Cl", "2i", 0.2064, 0.372, 0.9573], ["Cl", "2i", 0.4023, 0.8716, 0.6327], ["Cl", "2i", 0.3939, 0.425, 0.7138], ["Cl", "2i", 0.4975, 0.1882, 0.9291]], "relaxed_in": "r²SCAN+rVV10", "starting_structure": "a calculated one from the Materials Project"}, "values": {"sites": {"V": {"Vzz_1e21_V_per_m2": -3.4, "asymmetry": 0.2, "isotope": "51V", "quadrupole_coupling_size_MHz": 4.28, "highest_NQR_line_MHz": 0.914}, "P1": {"Vzz_1e21_V_per_m2": -4.86, "asymmetry": 0.83}, "P2": {"Vzz_1e21_V_per_m2": -5.74, "asymmetry": 0.0}, "O1": {"Vzz_1e21_V_per_m2": 10.2, "asymmetry": 0.18, "isotope": "17O", "quadrupole_coupling_size_MHz": 6.32, "highest_NQR_line_MHz": 1.88}, "O2": {"Vzz_1e21_V_per_m2": 8.87, "asymmetry": 0.02, "isotope": "17O", "quadrupole_coupling_size_MHz": 5.49, "highest_NQR_line_MHz": 1.65}, "O3": {"Vzz_1e21_V_per_m2": 10.4, "asymmetry": 0.15, "isotope": "17O", "quadrupole_coupling_size_MHz": 6.42, "highest_NQR_line_MHz": 1.92}, "O4": {"Vzz_1e21_V_per_m2": -2.61, "asymmetry": 0.09, "isotope": "17O", "quadrupole_coupling_size_MHz": 1.62, "highest_NQR_line_MHz": 0.484}, "Cl1": {"Vzz_1e21_V_per_m2": 12.5, "asymmetry": 0.49, "Vzz_axis": "towards a neighbouring V", "isotope": "35Cl", "quadrupole_coupling_size_MHz": 24.7, "highest_NQR_line_MHz": 12.9}, "Cl2": {"Vzz_1e21_V_per_m2": 28.6, "asymmetry": 0.02, "Vzz_axis": "towards a neighbouring P", "isotope": "35Cl", "quadrupole_coupling_size_MHz": 56.5, "highest_NQR_line_MHz": 28.3}, "Cl3": {"Vzz_1e21_V_per_m2": 12.2, "asymmetry": 0.65, "Vzz_axis": "towards a neighbouring V", "isotope": "35Cl", "quadrupole_coupling_size_MHz": 24.2, "highest_NQR_line_MHz": 12.9}, "Cl4": {"Vzz_1e21_V_per_m2": 30.1, "asymmetry": 0.01, "Vzz_axis": "towards a neighbouring P", "isotope": "35Cl", "quadrupole_coupling_size_MHz": 59.5, "highest_NQR_line_MHz": 29.7}, "Cl5": {"Vzz_1e21_V_per_m2": 28.8, "asymmetry": 0.03, "Vzz_axis": "towards a neighbouring P", "isotope": "35Cl", "quadrupole_coupling_size_MHz": 56.9, "highest_NQR_line_MHz": 28.4}, "Cl6": {"Vzz_1e21_V_per_m2": 29.9, "asymmetry": 0.03, "Vzz_axis": "towards a neighbouring P", "isotope": "35Cl", "quadrupole_coupling_size_MHz": 59.2, "highest_NQR_line_MHz": 29.6}, "Cl7": {"Vzz_1e21_V_per_m2": 29.9, "asymmetry": 0.03, "Vzz_axis": "towards a neighbouring P", "isotope": "35Cl", "quadrupole_coupling_size_MHz": 59.1, "highest_NQR_line_MHz": 29.6}}}, "ground_state": {"method": "r²SCAN+rVV10", "program": "dft", "energy_above_hull_meV_per_atom": 0, "magnetic_order": "none"}, "notes_on_the_results": {"notes": ["By Löwdin's projections, Cl4's p orbital along the axis of Vzz holds 1.40 electrons, and the two across it 1.91 each on average; Cl6's p orbital along the axis of Vzz holds 1.39 electrons, and the two across it 1.91 each on average; Cl7's p orbital along the axis of Vzz holds 1.40 electrons, and the two across it 1.91 each on average. These counts move charge from anions to cations, so they compare only between sites with like neighbours, and to about 0.03 electron. In our tests such counts followed large changes of a gradient, but not always those of about 10%.", "Where the asymmetry is near 1, Vzz's sign and axis say little."]}, "run_times": {"this_property": ["r²SCAN+rVV10 single point with electric field gradients (28 atoms, 75 k-points): 23 s on 16 vCPUs (AMD EPYC).", "r²SCAN+rVV10 single point (28 atoms, 75 k-points): 42 s on 16 vCPUs (Intel Xeon).", "Together these used 17 vCPU-minutes."]}}